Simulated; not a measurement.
{"formula": "MnPd7Bi2As2", "space_group": "I4/mmm", "property": "magnetic ground state among collinear orders", "method": {"name": "r²SCAN", "program": "dft", "known_error": "On metals of V to Ni other than oxides and halides in our tests, it told rightly whether a magnet has a net moment or is an antiferromagnet in 82 of 96, made strong magnets' net moments 14% too large on average, and gave moments to 13 of 22 that have no magnetic order. Its competing phases and elements may have used any of our builds. Put on one zero, their energies agreed within 0.13 meV per atom in nine of ten, but about one magnetic run in fifty ended in another state."}, "notes": ["The moments are spins alone, and a site's is that within a sphere whose radius is about 0.4 of its atom's shortest bond.", "A label such as Pd1 counts that element's sites, in the structure's order.", "The values with spin–orbit coupling rest on a further run, with no atom moved and the spins started along c. All the others leave it out.", "The polarisation is averaged over about 0.1 eV.", "Moments that are too large can reverse the polarisation's sign, as they do in iron.", "In our tests r²SCAN made most magnetic metals' net moments too large, a few by over half. A weak moment can be several times too large, and even a large one may not be real."], "caution": "Some of these results are doubtful; see the notes after them.", "structure": {"cell": {"a": 3.944, "c": 30.061}, "sites": [["Mn", "2a", 0, 0, 0], ["Pd", "2b", 0, 0, 0.5], ["Pd", "4e", 0, 0, 0.3053], ["Pd", "8g", 0, 0.5, 0.0655], ["Bi", "4e", 0, 0, 0.2116], ["As", "4e", 0, 0, 0.3864]], "relaxed_in": "r²SCAN", "starting_structure": "a calculated one from the Alexandria database"}, "values": {"magnetic_order": "ferromagnetic", "kind_of_order_is_decided_in_this_method": true, "net_moment_μB_per_formula_unit": 4.33, "magnetisation_T": 0.22, "site_moments_μB": {"Mn": 4.22, "Pd1": 0.12, "Pd3": 0.04}, "spin_polarisation_at_fermi_level_percent": 7, "with_spin_orbit": {"sizes_of_spin_moments_μB": {"Mn": 4.21}, "net_spin_moment_μB_per_formula_unit": 4.3}, "without_it_on_the_same_k_points": {"sizes_of_spin_moments_μB": {"Mn": 4.21}, "net_spin_moment_μB_per_formula_unit": 4.32}, "list_of_orders": [{"order": "spins opposed in none of the Mn–Mn pairs at 3.94 Å and all at 15.30 Å", "energy_meV_per_magnetic_atom": -2.0}, {"order": "parallel spins", "energy_meV_per_magnetic_atom": 0}, {"order": "spins opposed in half of the Mn–Mn pairs at 3.94 Å and half at 15.30 Å", "energy_meV_per_magnetic_atom": 32}, {"order": "spins opposed in 1/4 of the Mn–Mn pairs at 3.94 Å and 1/4 at 15.30 Å", "energy_meV_per_magnetic_atom": 37}, {"order": "spins opposed in all of the Mn–Mn pairs at 3.94 Å and half at 15.30 Å", "energy_meV_per_magnetic_atom": 50}]}, "ground_state": {"method": "r²SCAN", "program": "dft", "energy_above_hull_meV_per_atom": 53}, "notes_on_the_results": {"notes": ["By their coarse meshes of k-points, the list's energies can be several meV off.", "The crystal's relaxation moved far from the starting structure.", "The crystal's relaxation began in space group C2/m with 12 atoms in the primitive cell, and ended within 0.03 Å of the higher symmetry of space group I4/mmm.", "This is the lowest state found from nine collinear starts. The list's distances and energies, per Mn, are from rougher runs with fewer k-points, on the structure relaxed from parallel spins. With the two compared states relaxed and with the full k-points, the best other state lies 4.6 meV per Mn higher."]}}